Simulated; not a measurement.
{"film": "Ru", "face": "Ru(0001)", "precursor": "Ru(CH2CHCHCH2)(CO)3", "co_reactants": ["HCOOH"], "about": "A calculated cycle of thermal atomic layer deposition (ALD), in growth on one face of the film itself, so it says nothing of nucleation on another material. Its values are calculated, and use a measurement only where they say so. The precursor and the process may never have been tried, and volatility wasn't calculated. * marks an adsorbed species, (g) a gas and (s) a solid. Formulas show which atoms are joined, and no multiple bonds.", "caveat": "In rev-vdW-DF2's tests of this slab with Cl, CO and an adatom, a finer k-mesh than the energies' moved an energy of adsorption by up to 0.01 eV (0.5%), a wider cell (where the site was the same) by 0.01 eV (0.6%), and more held layers by 0.07 eV (3.3%), where the percentages are of those energies' mean size.", "series": ["Thermal ALD on Ru(0001) with HCOOH, in which the metal's precursor changes", "Thermal ALD on Ru(0001) from Ru(CH2CHCHCH2)(CO)3, in which the co-reactant changes", "Thermal ALD from Ru(CH2CHCHCH2)(CO)3 and HCOOH, in which the film or its face changes"], "conditions": "Ru(CH2CHCHCH2)(CO)3 at 10 Pa for 2 s, then HCOOH at 100 Pa for 10 s, each followed by 5 s in vacuum.", "method": {"slab": "The slab was cut from the crystal at rev-vdW-DF2's lattice (a = 2.711, c = 4.276 Å), and is 6.4 Å thick, with its lowest 50% of atoms held.", "dft": "Plane-wave PAW DFT in our DFT code. Each adsorbed fragment and each step was calculated alone on a slab about 11 to 14 Å wide. Learned potentials proposed poses and paths, and rev-vdW-DF2 gave the structures and the adsorbates' harmonic vibrations. r²SCAN+rVV10, optB88-vdW and RPBE are single points on those. optB88-vdW is close kin to rev-vdW-DF2, so their agreement shows little. RPBE has no dispersion, and can leave a molecule unbound on those structures, which acts as a false barrier to its landing, so its kinetics means little for bulky precursors.", "network": "The steps were listed by rule: the loss of each ligand, the scissions of small fragments, chosen transfers of H and of ligands, and the ways to volatile products. A step outside that list may be faster. A metal complex or silane that any of our cycles doses is taken only in the pose in which it lands, even where a step makes it on the face. Some have a form that is lower by 0.2 to about 2 eV, so such a step can be far too slow. A larger ligand breaks down only by the one or two routes that a rough search with the learned potential PET-MAD found easiest, and takes H in one order. That choice matters: for one Ru precursor, adding other cycles' carbon fragments cut the growth 7 to 600 times, and the precursor's own deposition thousands of times.", "rates": "Harmonic transition-state theory, on the adsorbates' own modes less a saddle's lowest, with those under 50 cm⁻¹ raised to that, and ideal gases with their full entropy. There's no tunnelling, and equivalent paths count once. Diffusion and a molecule's landing in its adsorbed state are assumed to have no barrier. An atom joins or leaves a solid, with no barrier, as a bare adatom. On a flat face a lone one usually lies well above the solid, so the last ligand may leave more easily at a real step or island. A metal atom can also do so with one of the face's O, as at a kink, and in a further run with one halogen. Either can give etching, which may or may not be real. Where DFT's layers of a compound film's own elements, or of Al or Zn, gather into islands, atoms also pass straight between those and the solids, which can speed etching as well as growth, though a step's values are a lone adatom's. Other atoms first have to leave theirs.", "simulation": "Our own mean-field rate equations, with 15 sites a nm² and nothing fitted to measurements, ran from the clean face for up to 100 cycles. Residues can go on building up for thousands, so even a growth that isn't marked as still changing may later fall, or stop. By-products never return, one with a metal, Si or B but no C or H leaves no faster than its vapour pressure in that functional allows (where it isn't also a reactant, and the calculated solids and 100 Pa of O2 can make it up; RPBE's is often many powers of ten above the others', and can give false etching), and the face keeps its structure. In a cycle, residues stay on top and block the face, and a solid that their chemical potentials favour is only noted. The precursor was also run by itself, on the steps that all its cycles on this face share, and once more with its metal's carbides, nitrides, oxides and phosphides free to grow and one atomic layer of the film within reach. Any carbon of its own can also become graphite, with no barrier, in a third such run, and in no other. In those three its own O, and its N except on a nitride, are crowded as its other fragments are. No other solid has a surface of its own, so the model can miss the growth of an oxide that ends a real window. The cycles ended sooner only where they repeated exactly, or were very slow to integrate. Any others are marked as still changing if their deposit varied by over 5% plus 0.005 atoms a nm² in the last 30, unless they swing. A swing's mean can depend on the time steps. Bare foreign adatoms that are under 1e-20 a site name no solid, unless the face also holds islands of them, or bare carbon chains.", "crowding": "A fragment's binding weakens as in DFT's layers of it, or of one with the same two or more atoms other than H, and steeply beyond the densest, which a small cell can make too sharp for a large ligand. Any other, and NH3, is raised by the layer's spreading pressure times its van der Waals footprint, and if it's volatile by at most its binding. Any attraction in DFT's layers is left out, unless single atoms gather into islands. A gas with a calculated vapour pressure counts as volatile above 1e-4 Pa, a sharp switch that can itself start or stop the growth. Only this cycle's own layers lend their curves, so another cycle on this face may crowd the same fragment differently. A molecule that may lie on top of the layer takes almost no room, so one that evaporates slowly can pile up past a layer. A metal complex's saddle is raised as its reactants are, and any other by the mean of its two sides. There are no hydrogen bonds between unlike species, so NH3 and H2O are hindered too much. In 5678 of our rev-vdW-DF2 calculations of a fragment or a saddle in a layer of another, made after this rule was chosen, the mean rise was 0.52 eV, and 0.80 eV by this rule, whose mean error was 0.50 eV (77% of the rises' mean size). 40% of those layers were of O, CO, Cl or F, and 75% on pure metals. A full layer can jam, since a step's products need their whole size in it, which can give a false lack of growth. Growth can be very sensitive to those sizes: making one residue 7% smaller cut one cycle's a hundredfold, and giving fragments that differ only in H their own sizes, in place of one, moved some onsets by over 200 K, in several functionals alike. The model also assumes that H crowds only H, that bare metal atoms crowd only each other, that a co-reactant's own O, N, halogen, Si, B, Al or Zn species crowd only each other (but for O beside a halide or oxide precursor), and that all the rest crowd each other. In DFT's layers those groups do crowd each other. The assumption stands in for a real layer's defects and for reactions on top of it, so the groups' amounts can add up to more than a real face holds. One further run has a single group. Where a layer was calculated in two cells, and its lone fragment binds more strongly in the wider one than in the narrower, that gain is left out, as is any smaller repulsion."}, "checks_against_measurements": ["This model missed our pass mark against published processes (70% of each outcome right, and temperatures within 50 K, better than guessing their median and 75% in order). So did an earlier version, whose cases guided its changes. It ran at its own doses, on flat faces, and is fitted to no case, but wasn't built blind to any. Growth counted, self-limited or not, at any temperature that the paper tried, unless one foreign solid stayed favoured. The figures are rev-vdW-DF2's. Its new cases are too few for a pass. Of 6 processes that grew the metal, it grew it in 3, but all of those are just old cases with one more dose. In 6 that grew an oxide or a nitride, it grew no metal, but nothing else either. For 7 precursors, its temperatures of decomposition were a mean 219 K from the published ones (42% of the absolute temperature; +162 K with its sign), or 120 K (23%; +40 K) if their carbon can become graphite, against 85 K for guessing their median. Many of the published ones are only upper bounds, and one is disputed. On the old cases, which are no test of the changes, it grew the metal in 19 of the 24 that did (RPBE in 4, and rev-vdW-DF2 in 2 if every adsorbate crowds every other), and wrongly in 3 of the 11 that didn't. It was off by 78 K (16%; +58 K) in 18 lowest reported temperatures of growth, against 47 K for guessing, and by 267 K (50%; +255 K) in 8 of decomposition, or 126 K (24%; +37 K) with graphite, against 86 K. Temperatures outside 50 to 650 °C count as those ends, and without graphite 9 of the 15 precursors didn't decompose below 650 °C. Most of the processes that grew the metal burn the ligands of Ru, Rh or Ir, and none confirms the model's growth from a chloride, or of a silicide or an aluminide.", "Against the tabulated enthalpies of 26 whole reactions of 12 precursors (halides, carbonyls and RuO₄), for each molecule of precursor, the mean absolute error was 1.57 eV (47% of the mean size) in rev-vdW-DF2, 1.59 (47%) in r²SCAN+rVV10, 1.94 (57%) in optB88-vdW and 1.76 (52%) in RPBE. Every one was too far uphill in every method, so the methods' spread doesn't show this error. VASP repeated three of them in all but RPBE, and was a further 0.05 to 0.36 eV uphill (2% to 13% of the error). In rev-vdW-DF2, 93 differences between them of over 0.3 eV (5.1 on average) were 15% off, and 95% had the right sign. So rev-vdW-DF2 missed our pass mark (0.5 eV and 15%). For 3 that burn two precursors' ligands, the mean absolute error was 5.53 eV (8.9% of the mean size) in rev-vdW-DF2, 4.46 (7.1%) in r²SCAN+rVV10, 5.67 (9.1%) in optB88-vdW and 4.88 (7.8%) in RPBE. So rev-vdW-DF2 missed our pass mark (the same).", "Against 15 barriers of small molecules on Ru, Rh, Ir and NiAl, derived from measurements (three are those of functionals that match molecular beams, one of them RPBE), the mean absolute error was 0.41 eV (46% of the mean size) in rev-vdW-DF2, 0.50 (55%) in r²SCAN+rVV10, 0.35 (39%) in optB88-vdW and 0.16 (18%) in RPBE. On average rev-vdW-DF2 put the 7 from the gas 0.56 eV (77%) too low, the 5 splittings on the surface 0.29 eV (31%) too low and the 3 recombinations 0.28 eV (22%) too high. In rev-vdW-DF2, 29 differences between them of over 0.2 eV (0.87 on average) were 58% off, and 86% had the right sign. So rev-vdW-DF2 missed our pass mark (0.2 eV and 25%, with differences under 50% off and 85% right in sign). RPBE met it. Trends between faces are barely tested. No measured case had a halogen, a precursor or a large ligand, or was on Mo or a silicide.", "Against 9 binding energies of H, O and small molecules on Ru, Rh and Ir, derived from measurements, the mean absolute error was 0.33 eV (29% of the mean size) in rev-vdW-DF2, 0.49 (43%) in r²SCAN+rVV10, 0.33 (29%) in optB88-vdW and 0.29 (25%) in RPBE. In rev-vdW-DF2, all of them were too strong. RPBE's error is mostly that of NH₃ and two alkanes, which it binds too weakly or not at all. In rev-vdW-DF2, 7 differences between them of over 0.2 eV (0.61 on average) were 25% off, and 100% had the right sign. So rev-vdW-DF2 missed our pass mark (0.2 eV and 25%, with differences under 50% off and 85% right in sign). Trends between faces are barely tested. No measured case had a halogen, a precursor or a large ligand, or was on Mo or a compound."], "this_network": {"fragments": 61, "steps": {"with a saddle": 90, "with no saddle on their lowest proposed path": 2, "with an estimated top": 1}, "layers": 12}, "how_steps_are_given": "Each functional's list is the reaction energy and the barrier (electronic, in eV), and log10 of the rate constant per second at 200, 300 and 400 °C. All are for the bare face, and count from reactants that lie apart, so crowding changes them. A rate is the constant times each reactant's coverage, and a landing's is for one site at its dose's pressure. The bonds and the prefactor are rev-vdW-DF2's, and the prefactor goes with the electronic barrier at 300 °C. The lists of fastest steps rank only scissions, chosen transfers and desorption, and not additions or most other reverse steps, which may be faster.", "cycle": {"simulation": "rev-vdW-DF2's at 400 °C", "outcome": "self-limited growth", "its last cycle's balance for each Ru atom, to two figures, without traces but with side reactions, which an endless supply of gas can make huge": "Ru(CH2CHCHCH2)(CO)3(g) + 1.3e+06 HCOOH(g) → Ru(s) + 1.2e+06 CO2(g) + 56000 CO(g) + 1.2e+06 H2(g) + 56000 H2O(g)", "route": "One closed route along that cycle's net flows, for one unit of Ru. Others run beside it, so its net reaction needn't be the balance.", "net": {"reaction": "Ru(CH2CHCHCH2)(CO)3(g) + 4 HCOOH(g) → Ru(s) + 11 CO(g) + 7 H2(g)", "electronic energy, and free energy at 200, 300 and 400 °C with each gas at 1 bar, in eV": {"rev-vdW-DF2": [12.14, 1.63, -0.16, -1.95], "r²SCAN+rVV10": [13.23, 2.72, 0.93, -0.86], "optB88-vdW": [11.41, 0.89, -0.89, -2.69], "RPBE": [10.58, 0.06, -1.73, -3.52]}, "agreement": "The functionals disagree on the sign at 300 °C, where they differ by up to 2.66 eV, or 287% of its mean size.", "by_other_methods": {"about": "Enthalpy at 298 K, partly from measurement. The gases and the solid's free atoms are in each method, in Gaussians, with rev-vdW-DF2's vibrations. The atoms condense by their elements' measured enthalpies of sublimation (CRC Handbook, 2000), and a compound forms from its elements in rev-vdW-DF2. It has no spin–orbit coupling, whose lowering of a heavy atom would put deposition further downhill. No rate or simulation uses it. Against the tabulated enthalpies of 12 reductions of gaseous halides and oxides by H₂, the mean absolute error was 0.46 eV (20% of the mean size) in ωB97M-V, 0.55 (23%) in ωB97M(2) and 0.35 (15%) in CCSD(T). So ωB97M-V missed our pass mark (0.5 eV and 15%). On the 26 reactions by which the slabs' methods were checked, the mean absolute error was 0.72 eV (21% of the mean size) in ωB97M-V, 0.85 (25%) in ωB97M(2) and 0.32 (9.4%) in CCSD(T). On the 3 that burn ligands, the mean absolute error was 1.68 eV (2.7% of the mean size) in ωB97M-V, 1.68 (2.7%) in ωB97M(2) and 0.32 (2.1%) in CCSD(T) (on the 1 that gave a value). No scored case had Rh or Ir.", "enthalpy_at_25_°C_eV": {"CCSD(T)": 6.96, "ωB97M-V": 7.07, "ωB97M(2)": 7.69}}}, "doses": [{"dose": "Ru(CH2CHCHCH2)(CO)3", "sum": "Ru(CH2CHCHCH2)(CO)3(g) → Ru(s) + 4/3 CCHC* + 3 CO(g) + 7/3 H2(g)", "steps": [{"step": "Ru(CH2CHCHCH2)(CO)3(g) → Ru(CH2CHCHCH2)(CO)3*", "rev-vdW-DF2": [-4.23, 0.0, 3.7, 3.7, 3.6], "r²SCAN+rVV10": [-4.88, 0.0, 3.7, 3.7, 3.6], "optB88-vdW": [-4.0, 0.0, 3.7, 3.7, 3.6], "RPBE": [-1.61, 0.0, 3.7, 3.7, 3.6]}, {"step": "Ru(CH2CHCHCH2)(CO)3* → Ru(CH2CHCHCH)(CO)3* + H*", "rev-vdW-DF2": [-0.32, 0.29, 11.2, 11.6, 11.8], "r²SCAN+rVV10": [-0.36, 0.3, 11.1, 11.5, 11.8], "optB88-vdW": [-0.26, 0.34, 10.7, 11.1, 11.4], "RPBE": [-0.28, 0.33, 10.8, 11.3, 11.6], "bonds_at_the_saddle": "C–H 1.58 Å", "log10_prefactor": 14.1}, {"step": "Ru(CH2CHCHCH)(CO)3* → Ru(CO)3* + CH2CHCHCH*", "rev-vdW-DF2": [-0.12, 0.56, 7.6, 8.8, 9.6], "r²SCAN+rVV10": [-0.13, 0.67, 6.5, 7.8, 8.7], "optB88-vdW": [-0.06, 0.49, 8.3, 9.4, 10.1], "RPBE": [-0.17, 0.18, 11.7, 12.1, 12.4], "bonds_at_the_saddle": "Ru–C 2.83 Å", "log10_prefactor": 13.7}, {"step": "Ru(CO)3* → Ru(CO)2* + CO*", "note": "Its top isn't a converged saddle, but is held where a learned potential's was.", "rev-vdW-DF2": [-0.11, 0.21, 11.0, 11.3, 11.6], "r²SCAN+rVV10": [-0.18, 0.24, 10.7, 11.1, 11.4], "optB88-vdW": [-0.08, 0.23, 10.8, 11.2, 11.5], "RPBE": [-0.05, 0.26, 10.4, 10.9, 11.2], "log10_prefactor": 13.2}, {"step": "CH2CHCHCH* → CHCHCHCH* + H*", "rev-vdW-DF2": [-0.45, 0.32, 10.6, 10.9, 11.2], "r²SCAN+rVV10": [-0.52, 0.28, 11.0, 11.2, 11.4], "optB88-vdW": [-0.28, 0.48, 8.9, 9.5, 10.0], "RPBE": [-0.29, 0.47, 9.0, 9.6, 10.0], "bonds_at_the_saddle": "C–H 1.46 Å", "log10_prefactor": 13.7}, {"step": "Ru(CO)2* → Ru(CO)* + CO*", "rev-vdW-DF2": [0.18, 0.41, 9.1, 9.9, 10.5], "r²SCAN+rVV10": [0.25, 0.51, 8.0, 9.0, 9.7], "optB88-vdW": [0.07, 0.33, 10.0, 10.6, 11.1], "RPBE": [-0.23, 0.13, 12.1, 12.4, 12.6], "bonds_at_the_saddle": "Ru–O 3.27 Å", "log10_prefactor": 13.5}, {"step": "CHCHCHCH* → CHCHCHC* + H*", "rev-vdW-DF2": [-0.36, 0.24, 11.6, 11.9, 12.1], "r²SCAN+rVV10": [-0.41, 0.23, 11.7, 12.0, 12.2], "optB88-vdW": [-0.34, 0.26, 11.3, 11.7, 11.9], "RPBE": [-0.34, 0.25, 11.4, 11.8, 12.0], "bonds_at_the_saddle": "C–H 1.58 Å", "log10_prefactor": 14.0}, {"step": "CHCHCHC* → CHCHC* + CH*", "rev-vdW-DF2": [-0.01, 0.83, 4.5, 6.0, 7.0], "r²SCAN+rVV10": [-0.1, 0.87, 4.0, 5.6, 6.7], "optB88-vdW": [-0.03, 0.85, 4.3, 5.8, 6.9], "RPBE": [0.0, 0.84, 4.3, 5.9, 7.0], "bonds_at_the_saddle": "C–C 1.91 Å", "log10_prefactor": 13.3}, {"step": "CHCHC* → CCHC* + H*", "rev-vdW-DF2": [0.09, 0.65, 7.6, 8.6, 9.3], "r²SCAN+rVV10": [0.06, 0.66, 7.5, 8.5, 9.2], "optB88-vdW": [0.17, 0.73, 6.7, 7.9, 8.7], "RPBE": [0.14, 0.7, 7.0, 8.1, 8.9], "bonds_at_the_saddle": "C–H 1.67 Å", "log10_prefactor": 14.3}, {"step": "Ru(CO)* → Ru* + CO*", "rev-vdW-DF2": [-0.19, 0.27, 10.0, 10.5, 10.9], "r²SCAN+rVV10": [-0.21, 0.27, 9.9, 10.5, 10.8], "optB88-vdW": [-0.22, 0.26, 10.1, 10.5, 10.9], "RPBE": [-0.22, 0.31, 9.6, 10.2, 10.6], "bonds_at_the_saddle": "Ru–C 2.84 Å", "log10_prefactor": 12.9}, {"step": "CO* → CO(g)", "times": "3", "rev-vdW-DF2": [2.03, 2.03, -5.3, -1.7, 0.8], "r²SCAN+rVV10": [2.22, 2.22, -7.3, -3.4, -0.6], "optB88-vdW": [1.99, 1.99, -4.8, -1.3, 1.1], "RPBE": [1.65, 1.65, -1.2, 1.7, 3.7], "log10_prefactor": 16.2}, {"step": "CH* → C* + H*", "times": "1/3", "rev-vdW-DF2": [0.05, 0.84, 5.2, 6.6, 7.6], "r²SCAN+rVV10": [-0.04, 0.82, 5.4, 6.8, 7.8], "optB88-vdW": [0.11, 0.9, 4.6, 6.1, 7.2], "RPBE": [0.12, 0.9, 4.7, 6.2, 7.2], "bonds_at_the_saddle": "C–H 1.62 Å", "log10_prefactor": 14.1}, {"step": "2 CH* → C2H2*", "times": "1/3", "rev-vdW-DF2": [0.42, 1.22, -0.2, 2.1, 3.7], "r²SCAN+rVV10": [0.53, 1.34, -1.6, 1.0, 2.7], "optB88-vdW": [0.45, 1.23, -0.4, 2.0, 3.6], "RPBE": [0.38, 1.17, 0.3, 2.5, 4.1], "bonds_at_the_saddle": "C–C 2.09 Å", "log10_prefactor": 12.8}, {"step": "C2H2* → CHC* + H*", "times": "1/3", "rev-vdW-DF2": [-0.07, 0.68, 7.3, 8.3, 9.1], "r²SCAN+rVV10": [-0.15, 0.65, 7.6, 8.6, 9.4], "optB88-vdW": [-0.02, 0.73, 6.7, 7.9, 8.8], "RPBE": [-0.01, 0.74, 6.6, 7.8, 8.7], "bonds_at_the_saddle": "C–H 1.59 Å", "log10_prefactor": 14.3}, {"step": "CHC* + C* → CCHC*", "times": "1/3", "rev-vdW-DF2": [0.33, 1.23, 0.0, 2.3, 3.9], "r²SCAN+rVV10": [0.47, 1.34, -1.1, 1.4, 3.1], "optB88-vdW": [0.3, 1.25, -0.1, 2.2, 3.8], "RPBE": [0.27, 1.23, 0.1, 2.3, 3.9], "bonds_at_the_saddle": "C–C 1.90 Å", "log10_prefactor": 13.1}, {"step": "2 H* → H2*, with no saddle by assumption", "times": "7/3", "note": "Many starts of H2* fell apart as they relaxed on the learned potential PET-MAD, so the simulation lets it split and rejoin with no saddle, beside any path that has one. DFT didn't test that.", "reaction_energy_eV": {"rev-vdW-DF2": 0.71, "r²SCAN+rVV10": 0.77, "optB88-vdW": 0.67, "RPBE": 0.66}}, {"step": "H2* → H2(g)", "times": "7/3", "rev-vdW-DF2": [0.52, 0.52, 9.1, 9.9, 10.5], "r²SCAN+rVV10": [0.69, 0.69, 7.3, 8.5, 9.3], "optB88-vdW": [0.44, 0.44, 9.9, 10.6, 11.1], "RPBE": [0.28, 0.28, 11.6, 12.0, 12.3], "log10_prefactor": 14.5}, {"step": "Ru* → Ru(s)", "reaction_energy_eV": {"rev-vdW-DF2": -1.34, "r²SCAN+rVV10": -1.37, "optB88-vdW": -1.26, "RPBE": -1.24}}]}, {"dose": "HCOOH", "sum": "4 HCOOH(g) + 4/3 CCHC* → 8 CO(g) + 14/3 H2(g)", "steps": [{"step": "HCOOH(g) → HCOOH*", "times": "4", "rev-vdW-DF2": [-0.84, 0.0, 5.1, 5.0, 5.0], "r²SCAN+rVV10": [-1.02, 0.0, 5.1, 5.0, 5.0], "optB88-vdW": [-0.86, 0.0, 5.1, 5.0, 5.0], "RPBE": [-0.19, 0.0, 3.1, 2.9, 2.8]}, {"step": "HCOOH* → COOH* + H*", "times": "4", "rev-vdW-DF2": [-0.73, 0.22, 10.9, 11.1, 11.2], "r²SCAN+rVV10": [-0.86, 0.06, 12.6, 12.6, 12.5], "optB88-vdW": [-0.64, 0.34, 9.6, 10.1, 10.4], "RPBE": [-0.55, 0.55, 7.4, 8.3, 8.8], "bonds_at_the_saddle": "C–H 1.35 Å", "log10_prefactor": 13.1}, {"step": "CCHC* → CHC* + C*", "times": "4/3", "rev-vdW-DF2": [-0.33, 0.91, 4.3, 5.9, 7.1], "r²SCAN+rVV10": [-0.47, 0.86, 4.7, 6.3, 7.4], "optB88-vdW": [-0.3, 0.95, 3.9, 5.6, 6.8], "RPBE": [-0.27, 0.96, 3.7, 5.5, 6.7], "bonds_at_the_saddle": "C–C 1.90 Å", "log10_prefactor": 13.9}, {"step": "COOH* → CO* + OH*", "times": "4", "rev-vdW-DF2": [-0.81, 0.45, 9.2, 10.0, 10.6], "r²SCAN+rVV10": [-0.89, 0.49, 8.8, 9.7, 10.3], "optB88-vdW": [-0.85, 0.4, 9.7, 10.4, 10.9], "RPBE": [-0.79, 0.43, 9.4, 10.2, 10.7], "bonds_at_the_saddle": "C–O 1.69 Å", "log10_prefactor": 14.0}, {"step": "CO* → CO(g)", "times": "8", "values": "as above"}, {"step": "OH* + C* → COH*", "times": "4", "rev-vdW-DF2": [0.27, 1.41, -2.0, 0.6, 2.5], "r²SCAN+rVV10": [0.45, 1.58, -3.8, -0.8, 1.2], "optB88-vdW": [0.27, 1.4, -1.9, 0.7, 2.5], "RPBE": [0.01, 1.25, -0.2, 2.1, 3.7], "bonds_at_the_saddle": "C–O 2.02 Å", "log10_prefactor": 13.0}, {"step": "COH* → CO* + H*", "times": "4", "rev-vdW-DF2": [-0.74, 1.0, 3.8, 5.4, 6.5], "r²SCAN+rVV10": [-0.82, 1.03, 3.5, 5.1, 6.2], "optB88-vdW": [-0.79, 1.05, 3.3, 4.9, 6.1], "RPBE": [-0.88, 1.12, 2.5, 4.3, 5.5], "bonds_at_the_saddle": "O–H 1.31 Å", "log10_prefactor": 14.2}, {"step": "CHC* + H* → C2H2*", "times": "4/3", "rev-vdW-DF2": [0.07, 0.75, 5.4, 6.8, 7.8], "r²SCAN+rVV10": [0.15, 0.8, 4.9, 6.4, 7.5], "optB88-vdW": [0.02, 0.75, 5.4, 6.9, 7.8], "RPBE": [0.01, 0.74, 5.5, 6.9, 7.9], "bonds_at_the_saddle": "C–H 1.59 Å", "log10_prefactor": 13.4}, {"step": "C2H2* → 2 CH*", "times": "4/3", "rev-vdW-DF2": [-0.42, 0.8, 4.8, 6.2, 7.2], "r²SCAN+rVV10": [-0.53, 0.82, 4.5, 6.0, 7.0], "optB88-vdW": [-0.45, 0.78, 5.0, 6.3, 7.3], "RPBE": [-0.38, 0.79, 4.9, 6.3, 7.3], "bonds_at_the_saddle": "C–C 2.09 Å", "log10_prefactor": 13.2}, {"step": "CH* → C* + H*", "times": "8/3", "values": "as above"}, {"step": "2 H* → H2*", "times": "14/3", "rev-vdW-DF2": [0.71, 0.75, 5.9, 7.5, 8.5], "r²SCAN+rVV10": [0.77, 0.79, 5.4, 7.0, 8.2], "optB88-vdW": [0.67, 0.72, 6.4, 7.9, 8.9], "RPBE": [0.66, 0.7, 6.5, 7.9, 9.0], "bonds_at_the_saddle": "H–H 1.18 Å", "log10_prefactor": 14.1}, {"step": "H2* → H2(g)", "times": "14/3", "values": "as above"}]}]}, "competing_reactions": {"fastest_steps_of_each_reactant_and_ligand": {"Ru(CH2CHCHCH2)(CO)3*": [{"step": "Ru(CH2CHCHCH2)(CO)3* → Ru(CH2CHCHCH)(CO)3* + H*", "values": "as above"}, {"step": "Ru(CH2CHCHCH2)(CO)3* → Ru(CO)3* + CH2CHCHCH2*", "rev-vdW-DF2": [-0.12, 0.32, 9.9, 10.5, 10.9], "r²SCAN+rVV10": [-0.14, 0.38, 9.2, 10.0, 10.5], "optB88-vdW": [-0.05, 0.28, 10.3, 10.8, 11.2], "RPBE": [-0.18, 0.3, 10.1, 10.6, 11.0], "bonds_at_the_saddle": "Ru–C 2.33 Å", "log10_prefactor": 13.3}, {"step": "Ru(CH2CHCHCH2)(CO)3* → Ru(CH2CHCHCH2)(CO)2* + CO*", "rev-vdW-DF2": [0.14, 0.7, 6.7, 8.0, 8.9], "r²SCAN+rVV10": [0.19, 0.76, 6.1, 7.5, 8.5], "optB88-vdW": [0.03, 0.7, 6.7, 8.0, 8.9], "RPBE": [-0.37, 0.67, 7.0, 8.2, 9.1], "bonds_at_the_saddle": "Ru–C 2.83 Å", "log10_prefactor": 14.2}, {"step": "Ru(CH2CHCHCH2)(CO)3* → Ru(CH2CHCHCH2)(CO)3(g)", "rev-vdW-DF2": [4.23, 4.23, -26.1, -18.2, -12.6], "r²SCAN+rVV10": [4.88, 4.88, -33.1, -23.9, -17.5], "optB88-vdW": [4.0, 4.0, -23.8, -16.2, -10.9], "RPBE": [1.61, 1.61, 1.8, 4.8, 7.0], "log10_prefactor": 19.0}], "HCOOH*": [{"step": "HCOOH* → HCOO* + H*", "rev-vdW-DF2": [-1.07, 0.31, 11.7, 12.0, 12.2], "r²SCAN+rVV10": [-1.23, 0.32, 11.6, 11.9, 12.1], "optB88-vdW": [-1.06, 0.33, 11.6, 11.9, 12.1], "RPBE": [-0.86, 0.39, 10.9, 11.4, 11.7], "bonds_at_the_saddle": "O–H 1.45 Å", "log10_prefactor": 14.7}, {"step": "HCOOH* → COOH* + H*", "values": "as above"}, {"step": "HCOOH* → HCO* + OH*", "rev-vdW-DF2": [-0.51, 0.26, 9.7, 10.1, 10.4], "r²SCAN+rVV10": [-0.65, 0.23, 10.1, 10.4, 10.7], "optB88-vdW": [-0.46, 0.25, 9.8, 10.2, 10.5], "RPBE": [-0.05, 0.57, 6.5, 7.4, 8.1], "bonds_at_the_saddle": "C–O 1.95 Å", "log10_prefactor": 12.4}, {"step": "HCOOH* → HCOOH(g)", "rev-vdW-DF2": [0.84, 0.84, 8.0, 9.4, 10.4], "r²SCAN+rVV10": [1.02, 1.02, 6.1, 7.8, 9.0], "optB88-vdW": [0.86, 0.86, 7.7, 9.2, 10.2], "RPBE": [0.19, 0.19, 13.0, 13.1, 13.1], "log10_prefactor": 16.8}], "CH2CHCHCH2*": [{"step": "CH2CHCHCH2* → CH2CHCHCH* + H*", "rev-vdW-DF2": [-0.31, 0.34, 10.3, 10.8, 11.1], "r²SCAN+rVV10": [-0.34, 0.34, 10.3, 10.7, 11.1], "optB88-vdW": [-0.27, 0.37, 9.9, 10.5, 10.9], "RPBE": [-0.28, 0.36, 10.0, 10.6, 11.0], "bonds_at_the_saddle": "C–H 1.56 Å", "log10_prefactor": 13.7}, {"step": "CH2CHCHCH2* → CH2CHCHCH2(g)", "rev-vdW-DF2": [2.5, 2.5, -8.7, -4.0, -0.8], "r²SCAN+rVV10": [2.91, 2.91, -13.0, -7.6, -3.8], "optB88-vdW": [2.27, 2.27, -6.2, -2.0, 1.0], "RPBE": [1.01, 1.01, 7.2, 9.1, 10.4], "log10_prefactor": 18.0}], "CO*": [{"step": "CO* → CO(g)", "values": "as above"}, {"step": "CO* → C* + O*", "rev-vdW-DF2": [-0.25, 2.03, -8.7, -5.1, -2.5], "r²SCAN+rVV10": [-0.44, 2.07, -9.1, -5.4, -2.8], "optB88-vdW": [-0.18, 2.13, -9.8, -5.9, -3.2], "RPBE": [0.21, 2.42, -12.9, -8.5, -5.4], "bonds_at_the_saddle": "C–O 1.77 Å", "log10_prefactor": 12.8}]}, "the_precursor_alone": {"about": "One dose and purge of the precursor on the clean face at 400 °C, in rev-vdW-DF2's simulation.", "gases_given_off_less_taken_up_per_nm2": {"CO(g)": 12, "H2(g)": 9.3, "Ru(CH2CHCHCH2)(CO)3(g)": -4.0, "CH2CHCHCH2(g)": 0.0082}, "left_on_each_nm2": {"CCHC*": 5.3}, "one_of_its_routes": "Ru(CH2CHCHCH2)(CO)3(g) → Ru(s) + 4/3 CCHC* + 3 CO(g) + 7/3 H2(g)", "steps": [{"step": "Ru(CH2CHCHCH2)(CO)3(g) → Ru(CH2CHCHCH2)(CO)3*", "values": "as above"}, {"step": "Ru(CH2CHCHCH2)(CO)3* → Ru(CH2CHCHCH)(CO)3* + H*", "values": "as above"}, {"step": "Ru(CH2CHCHCH)(CO)3* → Ru(CO)3* + CH2CHCHCH*", "values": "as above"}, {"step": "Ru(CO)3* → Ru(CO)2* + CO*", "values": "as above"}, {"step": "CH2CHCHCH* → CHCHCHCH* + H*", "values": "as above"}, {"step": "Ru(CO)2* → Ru(CO)* + CO*", "values": "as above"}, {"step": "CHCHCHCH* → CHCHCHC* + H*", "values": "as above"}, {"step": "CHCHCHC* → CHCHC* + CH*", "values": "as above"}, {"step": "CHCHC* → CCHC* + H*", "values": "as above"}, {"step": "Ru(CO)* → Ru* + CO*", "values": "as above"}, {"step": "CO* → CO(g)", "times": "3", "values": "as above"}, {"step": "CH* → C* + H*", "times": "1/3", "values": "as above"}, {"step": "2 CH* → C2H2*", "times": "1/3", "values": "as above"}, {"step": "C2H2* → CHC* + H*", "times": "1/3", "values": "as above"}, {"step": "CHC* + C* → CCHC*", "times": "1/3", "values": "as above"}, {"step": "2 H* → H2*, with no saddle by assumption", "times": "7/3", "values": "as above"}, {"step": "H2* → H2(g)", "times": "7/3", "values": "as above"}, {"step": "Ru* → Ru(s)", "values": "as above"}]}, "by_thermodynamics": {"about": "Each reactant's most favourable overall reaction by itself or with the film, whatever its rate, among the calculated solids and this network's gases, by rev-vdW-DF2's free energy at 300 °C.", "Ru(CH2CHCHCH2)(CO)3": {"reaction": "Ru(CH2CHCHCH2)(CO)3(g) → Ru(s) + 4 C(s) + 3/2 CO2(g) + 3/2 CH4(g)", "electronic energy, and free energy at 200, 300 and 400 °C with each gas at 1 bar, in eV": {"rev-vdW-DF2": [-3.34, -4.27, -4.46, -4.63], "r²SCAN+rVV10": [-3.41, -4.34, -4.52, -4.7], "optB88-vdW": [-3.26, -4.19, -4.38, -4.55], "RPBE": [-2.63, -3.57, -3.75, -3.92]}, "agreement": "The functionals agree on the sign at 300 °C, where they differ by up to 0.77 eV, or 18% of its mean size."}, "HCOOH": {"reaction": "HCOOH(g) → 3/4 CO2(g) + 1/4 CH4(g) + 1/2 H2O(g)", "electronic energy, and free energy at 200, 300 and 400 °C with each gas at 1 bar, in eV": {"rev-vdW-DF2": [-0.48, -0.78, -0.84, -0.9], "r²SCAN+rVV10": [-0.51, -0.81, -0.87, -0.93], "optB88-vdW": [-0.5, -0.8, -0.86, -0.92], "RPBE": [-0.62, -0.92, -0.98, -1.04]}, "agreement": "The functionals agree on the sign at 300 °C, where they differ by up to 0.14 eV, or 16% of its mean size."}}, "decomposition_in_the_gas": {"method": "Single points in Gaussian bases in our DFT code, on PBE0-D3(BJ) structures, for the single steps that a search with the learned potential OrbMol-v2 found likeliest. Saddles have transition-state theory's rates, and bonds that break without one a ceiling, from rejoining at every collision. The rates are for 10 Pa of the vapour in 100 Pa of N2, and are forward ones alone, so less is lost where the products rejoin. Surfaces, chains and routes of several steps aren't counted, and can be far faster. Against 5 measured rates of silanes' and aluminium alkyls' eliminations at high pressure, the rates were off by a mean factor of 18.1 in ωB97M-V, 19.8 in PBE0-D3(BJ) and 86.0 in r²SCAN-D4. As free-energy barriers, in ωB97M-V, 8 differences between them of over 0.2 eV (0.68 on average) were 29% off, and 100% had the right sign. So ωB97M-V missed our pass mark (tenfold, with differences under 50% off and 85% right in sign). No transition metal's rate was checked, nor the slowing at low pressure. These rates aren't in the simulation.", "Ru(CH2CHCHCH2)(CO)3": {"fastest_at_400_°C": "Ru(CH2CHCHCH2)(CO)3 → Ru(CH2CHCHCH2)(CO)2 + CO", "log10 of a ceiling on the calculated channels' forward rate per second at 200, 300 and 400 °C": {"ωB97M-V": [0.9, 3.8, 5.4], "PBE0-D3(BJ)": [-1.2, 2.2, 4.4], "r²SCAN-D4": [-1.7, 1.8, 4.2], "ωB97M(2)": [-0.8, 2.5, 4.7], "CCSD(T)": [0.4, 3.5, 5.2]}}, "HCOOH": {"fastest_at_400_°C": "HCOOH → H2O + CO", "log10 of the calculated channels' forward rate per second at 200, 300 and 400 °C": {"ωB97M-V": [-18.4, -13.1, -9.4], "PBE0-D3(BJ)": [-18.0, -12.8, -9.1], "r²SCAN-D4": [-16.7, -11.7, -8.2], "ωB97M(2)": [-18.3, -13.0, -9.3], "CCSD(T)": [-18.4, -13.1, -9.3]}}}}, "simulated_growth": {"about": "Simulated every 25 °C. Growth is the metal's atoms a nm² in the last cycle, and counts from 0.15. It's unlimited, as in chemical vapour deposition, if it's over 30 or if a dose of the precursor by itself still deposits over a quarter as much after 200 to 1,900 s of it, on the shared steps, which lack any traps or routes that this cycle's add. That deposit may then still be changing, by tenfold or more. What one reactant deposits otherwise is named at about that share, and etching is a net loss of the metal. Such rates assume an endless supply of gas. Self-limited growth needn't be saturated, since the cycle may clear the residues that stop a reactant by itself. A window is where growth is self-limited, the metal's share of the deposit is within 9 at.% of the film's, the precursor doesn't go on depositing with its residues, and no foreign solid is named. One is named only if it's favoured at the end of every dose (in unlimited growth, of the precursor's), among the elements and the incomplete set of compounds, nearly all binary, that were calculated. The face also has to hold over one atom a nm² of each of its foreign elements, even if only in whole ligands, so a solid may be favoured within a window too. Of several, the one that gains most for each of its atoms is named, though another may be more stable. All four functionals put every checked deposition from a halide, a carbonyl or RuO4 too far uphill, by about half of its enthalpy's mean size, so a lack of growth, or etching, may be false even where they agree.", "doubt": "As the precursor lands, a ligand already lets go of much of its hold on the metal, so its binding includes that, and its first barriers aren't those of the whole molecule. Whether a search finds such a form is partly chance, and can make similar precursors' binding differ by over 2 eV. The precursor's carbon has no sink in the model's main runs, so any that stays shuts the face, and limits the growth by assumption. A lack of deposition by the precursor alone, or a window's upper end, is therefore no sign that it's stable. In the other limit, if its carbon can also become graphite with no barrier, which may be too easy, the precursor alone first goes on depositing at 250 °C in rev-vdW-DF2. Only bare C atoms and chains become graphite, so any other fragments can jam the face, and delay that by over 100 K. Whether rev-vdW-DF2 has a window rests on which adsorbates are assumed to crowd each other.", "rev-vdW-DF2": {"outcomes": {"50 to 275 °C": "no growth of Ru, with solid C favoured", "300 to 350 °C": "self-limited growth, with solid C favoured", "375 to 650 °C": "self-limited growth"}, "°C": [100, 150, 200, 250, 300, 350, 400], "Ru in a cycle": [0, 0, 0, 0, 0.34, 2.6, 4.0], "Ru from the precursor alone, with no sink for its carbon": [0, 0, 0, 0, 0, 0, 0], "Ru from the precursor alone, if its residues can form solids, and its carbon graphite, with no barrier": [0.025, 0, 0, 5.3, 5.7, 14, 120], "C left in broken ligands by its first dose": [8.1, 15, 16, 16, 16, 16, 16], "at_275_°C_where_the_cycles_give_no_growth": {"left_on_each_nm2": {"O*": 11, "CCHC*": 5.3}, "most_limiting_step": "C* + O* → CO*, in the dose and purge of HCOOH. Its barrier on the bare face is 2.28 eV. Made ten times faster both ways, it raises the growth a few cycles later from 0.011 to 0.3, the most of 37 tried that pile up no residue. Over the last 20 of 200 more cycles the mean growth is 0.3 with that haste, and 0.011 without."}}, "r²SCAN+rVV10": {"outcomes": {"50 to 300 °C": "no growth of Ru, with solid C favoured", "325 to 375 °C": "self-limited growth, with solid C favoured", "400 to 650 °C": "self-limited growth"}, "°C": [100, 150, 200, 250, 300, 350, 400], "Ru in a cycle": [0, 0, 0, 0, 0.066, 1.2, 4.0], "Ru from the precursor alone, with no sink for its carbon": [0.024, 0, 0, 0, 0, 0, 0], "Ru from the precursor alone, if its residues can form solids, and its carbon graphite, with no barrier": [0.024, 0, 0, 5.3, 5.4, 7.7, 42], "C left in broken ligands by its first dose": [7.7, 11, 16, 16, 16, 16, 16], "at_300_°C_where_the_cycles_give_no_growth": {"left_on_each_nm2": {"O*": 13, "CCHC*": 5.2, "C*": 0.059}, "most_limiting_step": "C* + O* → CO*, in the dose and purge of HCOOH. Its barrier on the bare face is 2.51 eV. Made ten times faster both ways, it raises the growth a few cycles later from 0.066 to 0.29, the most of 34 tried that pile up no residue. Over the last 20 of 200 more cycles the mean growth is 0.29 with that haste, and 0.066 without."}}, "optB88-vdW": {"outcomes": {"50 to 275 °C": "no growth of Ru, with solid C favoured", "300 to 350 °C": "self-limited growth, with solid C favoured", "375 to 600 °C": "self-limited growth", "625 to 650 °C": "self-limited growth; the precursor by itself deposits more if its residues can form RuC (which is unstable to its elements at 300 °C, and so stands for an impure film)"}, "°C": [100, 150, 200, 250, 300, 350, 400], "Ru in a cycle": [0, 0, 0, 0, 0.2, 1.7, 4.0], "Ru from the precursor alone, with no sink for its carbon": [0, 0, 0, 0, 0, 0, 0], "Ru from the precursor alone, if its residues can form solids, and its carbon graphite, with no barrier": [0, 0.007, 0, 5.1, 5.5, 10, 80], "C left in broken ligands by its first dose": [8.6, 15, 15, 16, 16, 16, 16], "at_275_°C_where_the_cycles_give_no_growth": {"left_on_each_nm2": {"O*": 11, "CCHC*": 5.1, "CCHCHC*": 0.11}, "most_limiting_step": "C* + O* → CO*, in the dose and purge of HCOOH. Its barrier on the bare face is 2.30 eV. Made ten times faster both ways, it raises the growth a few cycles later from 0.0078 to 0.16, the most of 40 tried that pile up no residue. Over the last 20 of 200 more cycles the mean growth is 0.16 with that haste, and 0.0078 without."}}, "RPBE": {"outcomes": {"50 to 475 °C": "no growth of Ru, with solid C favoured", "500 to 575 °C": "self-limited growth, with solid C favoured", "600 to 650 °C": "self-limited growth"}, "°C": [100, 150, 200, 250, 300, 350, 400], "Ru in a cycle": [0, 0, 0, 0, 0, 0, 0.016], "Ru from the precursor alone, with no sink for its carbon": [0, 0, 0.007, 0, 0, 0, 0], "Ru from the precursor alone, if its residues can form solids, and its carbon graphite, with no barrier": [0, 0, 1.3, 5.3, 68, 990, 8400], "C left in broken ligands by its first dose": [12, 12, 12, 13, 16, 16, 15], "at_400_°C_where_the_cycles_give_no_growth": {"left_on_each_nm2": {"CCHC*": 5.2, "C*": 0.093, "O*": 0.067, "C2*": 0.058}, "most_limiting_step": "C2H2* → C2H2(g), in the dose and purge of HCOOH. Its barrier on the bare face is 2.42 eV. Made ten times faster both ways, it raises the growth a few cycles later from 0.016 to 0.073, the most of 20 tried that pile up no residue. Over the last 20 of 200 more cycles the mean growth is 0.074 with that haste, and 0.016 without."}}, "rev-vdW-DF2, if every adsorbate crowds every other": {"50 to 350 °C": "no growth of Ru, with solid C favoured", "375 to 400 °C": "self-limited growth, with solid C favoured", "425 to 650 °C": "self-limited growth"}}, "one_simulated_cycle": {"about": "Cycle 3 of rev-vdW-DF2's simulation at 400 °C, on each nm². Only the largest amounts are given.", "doses": [{"dose": "Ru(CH2CHCHCH2)(CO)3", "gases_given_off_less_taken_up": {"CO(g)": 12, "H2(g)": 9.3, "Ru(CH2CHCHCH2)(CO)3(g)": -4.0, "CH2CHCHCH2(g)": 0.0082}, "left_after_its_purge": {"CCHC*": 5.3, "O*": 3.4}}, {"dose": "HCOOH", "gases_given_off_less_taken_up": {"HCOOH(g)": -5000000, "H2(g)": 4800000, "CO2(g)": 4800000, "CO(g)": 220000, "H2O(g)": 220000, "C2H4(g)": 0.0067}, "left_after_its_purge": {"O*": 3.5}}]}, "simulated_window_up_to_400_°C": {"rev-vdW-DF2": "375 to 400 °C", "r²SCAN+rVV10": "400 °C", "optB88-vdW": "375 to 400 °C", "RPBE": "none", "agreement": "The functionals disagree on whether there is one.", "rev-vdW-DF2, if every adsorbate crowds every other": "none", "what the precursor's own deposition leaves of each window if its carbon can also become graphite with no barrier": {"rev-vdW-DF2": "none", "r²SCAN+rVV10": "none", "optB88-vdW": "none"}, "caveat": "Within rev-vdW-DF2's window, a long dose of the precursor by itself favours solid C. It might go on decomposing on that solid, which the model can't show, so a real window may end far lower.", "solids_within_a_cycle": "At 400 °C rev-vdW-DF2 favours solid C after Ru(CH2CHCHCH2)(CO)3, by 1.00 eV an atom. The model keeps such atoms on top, for another dose to remove, so a real film may be less pure, or that solid.", "self-limited growth, without the window's other conditions": {"rev-vdW-DF2": "300 to 400 °C", "r²SCAN+rVV10": "325 to 400 °C", "optB88-vdW": "300 to 400 °C", "RPBE": "none"}}}